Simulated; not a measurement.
{"formula": "Li8CeO6", "space_group": "R-3", "property": "infrared spectrum", "method": {"name": "r²SCAN, from the harmonic vibrations at Γ and the Born charges", "program": "dft", "known_error": "In our tests of r²SCAN on 200 measured infrared and Raman lines of 41 crystals, half of the frequencies were within 1.6% and nine in ten within 7%, soft ones worst, but no intensity was compared with a measurement."}, "notes": ["By symmetry, the optical modes are 7Ag + 7Eg, seen in Raman spectra alone; and 7Au + 7Eu, seen in infrared spectra alone.", "Only a few kinds of bond are examined in naming a mode's motion, so it may also stretch others.", "The lines are at their harmonic, transverse frequencies. Stability away from Γ wasn't calculated. Intensities are areas, averaged over directions and for a mole of the formula as it's written. A relative one has the largest as 100, and is null where symmetry forbids the line. Brackets give the direction of the field that is absorbed. Only the main shares of the kinetic energy are given.", "The remaining notes are on the crystal's structure and ground state.", "The gap in r²SCAN is typically 20 to 30% too narrow, by our tests."], "values": {"infrared_active_lines": 14, "strongest_line_cm-1": 507, "its_intensity_km_per_mol": 3030, "total_intensity_km_per_mol": 8986, "highest_polar_longitudinal_frequency_cm-1": 725, "lines": [{"frequency_cm-1": 161, "symmetry": "Ag", "relative_intensity": null, "raman_active": true, "kinetic_energy": "Li 76%, O 24%"}, {"frequency_cm-1": 187, "symmetry": "Eg", "relative_intensity": null, "raman_active": true, "kinetic_energy": "O 74%, Li 26%"}, {"frequency_cm-1": 187, "symmetry": "Au (∥ c)", "relative_intensity": 0, "raman_active": false, "kinetic_energy": "Li 74%, Ce 20%"}, {"frequency_cm-1": 192, "symmetry": "Eu (⊥ c)", "relative_intensity": 26, "raman_active": false, "kinetic_energy": "O 47%, Ce 36%, Li 17%"}, {"frequency_cm-1": 253, "symmetry": "Eu (⊥ c)", "relative_intensity": 9, "raman_active": false, "kinetic_energy": "O 52%, Li 39%"}, {"frequency_cm-1": 270, "symmetry": "Au (∥ c)", "relative_intensity": 27, "raman_active": false, "kinetic_energy": "O 65%, Ce 25%"}, {"frequency_cm-1": 288, "symmetry": "Eg", "relative_intensity": null, "raman_active": true, "kinetic_energy": "Li 57%, O 43%"}, {"frequency_cm-1": 293, "symmetry": "Eu (⊥ c)", "relative_intensity": 30, "raman_active": false, "kinetic_energy": "Li 57%, O 41%", "motion": "stretches Li–O"}, {"frequency_cm-1": 328, "symmetry": "Eg", "relative_intensity": null, "raman_active": true, "kinetic_energy": "Li 69%, O 31%", "motion": "stretches Li–O"}, {"frequency_cm-1": 339, "symmetry": "Ag", "relative_intensity": null, "raman_active": true, "kinetic_energy": "O 75%, Li 25%", "motion": "stretches Li–O"}, {"frequency_cm-1": 347, "symmetry": "Au (∥ c)", "relative_intensity": 3, "raman_active": false, "kinetic_energy": "O 72%, Li 28%"}, {"frequency_cm-1": 361, "symmetry": "Eu (⊥ c)", "relative_intensity": 7, "raman_active": false, "kinetic_energy": "Li 66%, O 32%", "motion": "stretches Li–O"}, {"frequency_cm-1": 370, "symmetry": "Au (∥ c)", "relative_intensity": 22, "raman_active": false, "kinetic_energy": "Li 65%, O 35%", "motion": "stretches Li–O"}, {"frequency_cm-1": 376, "symmetry": "Eg", "relative_intensity": null, "raman_active": true, "kinetic_energy": "O 59%, Li 41%"}, {"frequency_cm-1": 399, "symmetry": "Ag", "relative_intensity": null, "raman_active": true, "kinetic_energy": "Li 68%, O 32%"}, {"frequency_cm-1": 422, "symmetry": "Ag", "relative_intensity": null, "raman_active": true, "kinetic_energy": "O 58%, Li 42%", "motion": "stretches Li–O"}, {"frequency_cm-1": 439, "symmetry": "Eg", "relative_intensity": null, "raman_active": true, "kinetic_energy": "O 60%, Li 40%"}, {"frequency_cm-1": 453, "symmetry": "Eu (⊥ c)", "relative_intensity": 1, "raman_active": false, "kinetic_energy": "Li 67%, O 32%"}, {"frequency_cm-1": 485, "symmetry": "Au (∥ c)", "relative_intensity": 46, "raman_active": false, "kinetic_energy": "O 72%, Li 28%"}, {"frequency_cm-1": 507, "symmetry": "Eu (⊥ c)", "relative_intensity": 100, "raman_active": false, "kinetic_energy": "O 57%, Li 41%", "motion": "stretches Li–O"}, {"frequency_cm-1": 515, "symmetry": "Eg", "relative_intensity": null, "raman_active": true, "kinetic_energy": "Li 71%, O 29%"}, {"frequency_cm-1": 521, "symmetry": "Ag", "relative_intensity": null, "raman_active": true, "kinetic_energy": "Li 77%, O 23%"}, {"frequency_cm-1": 528, "symmetry": "Au (∥ c)", "relative_intensity": 6, "raman_active": false, "kinetic_energy": "Li 82%"}, {"frequency_cm-1": 575, "symmetry": "Ag", "relative_intensity": null, "raman_active": true, "kinetic_energy": "Li 89%"}, {"frequency_cm-1": 579, "symmetry": "Eu (⊥ c)", "relative_intensity": 19, "raman_active": false, "kinetic_energy": "Li 93%", "motion": "stretches Li–O"}, {"frequency_cm-1": 595, "symmetry": "Au (∥ c)", "relative_intensity": 0, "raman_active": false, "kinetic_energy": "Li 94%", "motion": "stretches Li–O"}, {"frequency_cm-1": 622, "symmetry": "Eg", "relative_intensity": null, "raman_active": true, "kinetic_energy": "Li 96%", "motion": "stretches Li–O"}, {"frequency_cm-1": 640, "symmetry": "Ag", "relative_intensity": null, "raman_active": true, "kinetic_energy": "O 76%, Li 24%"}]}, "structure": {"cell": {"a": 5.584, "c": 16.079}, "sites": [["Li", "6c", 0, 0, 0.3573], ["Li", "18f", 0.0195, 0.3109, 0.2093], ["Ce", "3a", 0, 0, 0], ["O", "18f", 0.0059, 0.3562, 0.7526]], "relaxed_in": "r²SCAN", "starting_structure": "a calculated one from the Materials Project"}, "ground_state": {"method": "r²SCAN", "program": "dft", "energy_above_hull_meV_per_atom": 16, "magnetic_order": "none"}, "notes_on_the_results": {"notes": ["The Born charges, as means over directions and each element's atoms, are 1.01 for Li, 4.29 for Ce and −2.05 for O. A line's dipole needn't follow from the mean Born charges, since their principal values run from −2.94 to −1.60 for O."]}, "run_times": {"this_property": ["r²SCAN DFPT Γ-point phonons, permittivity and Born charges with their ground state (15 atoms, 100 k-points): 2.1 min on 16 vCPUs (AMD EPYC)."]}}